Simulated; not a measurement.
{"material": "amorphous In₅₇Ge₂₆Zn₁₂Hf₅ oxide", "family": "amorphous oxide semiconductors", "design": {"base": "In", "second": "Hf", "second_percent": 5, "third": "Zn", "third_percent": 12, "fourth": "Ge", "fourth_percent": 26}, "nominal_atomic_percent": {"Ge": 10.02, "Hf": 1.93, "In": 21.97, "O": 61.46, "Zn": 4.62}, "method": "One cell of this glass, which learned potentials quenched from the melt and DFT then relaxed. One cell's values scatter about the glass's. Springs kept the hot anions from pairing. So fast a quench leaves more disorder than a real glass has, and the composition may really crystallise or unmix. VASP then calculated the cells in r²SCAN+rVV10 at one k-point, without spin. A cell counts as relaxed if no force is over 0.15 eV/Å. A learned potential proposes how the ions follow a strain or a field, and directions in which it slides are pinned. That can leave one cell's modulus a fifth too high. The moduli are Voigt's averages, an upper bound. Neighbours are counted within 1.32 times the cation's usual distance to its three nearest anions, and their means are over the cations. The mean bond length averages each kind of bond's median. The formation energy is from the elements' crystals and molecules, whose runs had their own cutoff and k-meshes, with no correction. The electrons' responses are plain r²SCAN's. The spectrum is of independent electrons on a finer mesh, with the empty bands raised by HSE06's shift. Tauc's line is fitted where α is 30,000 to 200,000 per cm, and no gap is given where it ends well below the cells' lowest transitions. The index is at 633 nm, from ε∞ in a finite field, with that spectrum's dispersion.", "check_against_measurements": {"summary": "Against measurements on dense films and bulk glasses of oxides and oxynitrides, this method's mean error, and its root-mean-square error in a change, were: density 1% low and 5% (45 cases); Young's modulus 18% low and 21% (29 cases); index 1% high and 3% (34 cases); dielectric constant κ 3% low and 37% (76 cases); Tauc gap 13% low and 23% (31 cases, and 1 with no value). Over amorphous materials of all sorts, they were 1% high and 2% for 50 bond lengths, and 1% high and 13% for 53 coordination numbers. No formation energy or thermal conductivity was compared.", "properties": {"density": {"bar": "met", "least_change_taken_as_resolved": "12%"}, "Young's modulus": {"bar": "missed, with an error in a change of 21% (23% among films), against a bar of 11% and 64% for predicting no change", "least_change_taken_as_resolved": "26%"}, "refractive index": {"bar": "missed, with an error in a change of 4.1% among films, against a bar of 3.5% and 19% for predicting no change", "least_change_taken_as_resolved": "7%"}, "dielectric constant κ": {"bar": "missed, with an error in a change of 37% (45% among films), against a bar of 15% and 90% for predicting no change", "least_change_taken_as_resolved": "57%"}, "mean bond length": {"bar": "missed, with an error in a change of 2.7% among films, against a bar of 2% and 22% for predicting no change", "least_change_taken_as_resolved": "4%"}, "mean coordination number": {"bar": "missed, with an error in a change of 13% (15% among films), against a bar of 10% and 69% for predicting no change", "least_change_taken_as_resolved": "17%"}}}, "atoms_in_the_cell": {"Ge": 10, "Hf": 2, "In": 22, "O": 62, "Zn": 5}, "density_g_per_cm3": 6.314, "youngs_modulus_gpa": 98.165, "mean_coordination": 5.256, "mean_bond_length_angstrom": 2.065, "formation_energy_ev_per_atom": -1.874, "bulk_modulus_gpa": 101.999, "shear_modulus_gpa": 36.64, "failures": [], "structure_from_the_learned_potential": {"cubic_cell_side_angstrom": 10.931, "positions_angstrom": {"Ge": [[3.219, 1.672, 6.998], [6.414, 8.32, 1.125], [8.592, 4.095, 2.002], [10.828, 9.024, 5.46], [4.24, 4.317, 4.713], [9.366, 1.167, 3.245], [1.722, 7.504, 1.897], [7.521, 8.374, 6.794], [8.287, 10.139, 9.964], [5.317, 6.843, 6.165]], "Hf": [[5.256, 0.889, 4.829], [2.063, 7.41, 9.8]], "In": [[1.498, 4.167, 2.532], [3.945, 9.996, 2.909], [8.631, 0.738, 6.66], [7.8, 6.659, 9.366], [2.347, 3.475, 10.074], [6.583, 3.54, 10.585], [2.642, 10.559, 10.752], [0.445, 10.661, 8.368], [2.515, 7.146, 4.879], [4.119, 9.172, 8.04], [10.093, 6.57, 3.433], [1.247, 0.907, 4.56], [4.481, 5.899, 10.607], [5.724, 0.932, 9.056], [7.55, 9.247, 3.969], [10.508, 6.264, 7.341], [10.219, 5.111, 10.595], [6.558, 3.488, 6.685], [10.095, 3.259, 8.061], [4.134, 2.375, 1.643], [6.325, 5.882, 3.067], [10.303, 1.618, 0.109]], "O": [[6.781, 1.472, 5.975], [2.917, 8.196, 3.028], [0.215, 3.362, 9.989], [3.638, 3.994, 3.101], [9.795, 1.251, 8.359], [5.359, 6.922, 1.296], [8.677, 3.179, 6.486], [0.808, 7.624, 6.145], [1.09, 0.782, 10.054], [10.668, 1.139, 2.112], [10.884, 7.803, 1.896], [8.757, 7.601, 7.731], [0.762, 4.436, 7.426], [5.529, 1.537, 2.989], [6.566, 2.732, 8.606], [5.223, 5.285, 7.014], [8.761, 3.315, 0.348], [5.543, 9.888, 4.328], [0.997, 2.95, 4.163], [3.346, 2.822, 8.321], [6.925, 7.293, 5.437], [3.2, 0.433, 1.583], [1.581, 1.136, 6.753], [3.289, 0.484, 4.415], [5.795, 1.645, 0.188], [8.894, 6.591, 0.2], [4.373, 10.471, 9.638], [1.05, 9.764, 4.425], [6.285, 5.421, 9.714], [4.693, 6.276, 4.438], [0.19, 6.8, 9.41], [4.355, 3.861, 0.067], [7.391, 10.587, 8.533], [8.409, 0.483, 0.204], [4.431, 0.374, 7.097], [6.02, 4.121, 4.676], [8.69, 2.821, 3.274], [1.378, 6.187, 3.323], [9.944, 0.895, 4.87], [10.356, 4.755, 1.87], [9.479, 8.297, 4.551], [7.714, 9.859, 5.966], [5.64, 9.809, 1.514], [7.301, 8.657, 10.529], [4.037, 7.657, 9.555], [9.157, 5.07, 8.654], [6.85, 4.394, 1.645], [4.138, 2.664, 5.75], [7.425, 7.812, 2.502], [1.885, 8.712, 0.473], [9.916, 9.518, 9.81], [10.315, 5.437, 5.277], [2.722, 5.422, 9.252], [2.061, 2.867, 1.082], [10.24, 9.945, 6.816], [2.825, 5.032, 5.649], [8.37, 5.353, 3.414], [6.025, 8.007, 7.666], [8.033, 0.073, 2.954], [1.998, 9.214, 8.702], [3.842, 7.852, 6.356], [2.201, 6.241, 0.722]], "Zn": [[8.987, 4.065, 4.861], [3.311, 4.78, 7.564], [10.161, 8.071, 0.112], [0.947, 4.171, 5.569], [6.702, 0.617, 1.561]]}}, "structure_relaxed_by_dft": {"cubic_cell_side_angstrom": 10.903, "positions_angstrom": {"Ge": [[3.189, 1.668, 6.949], [6.403, 8.287, 1.118], [8.571, 4.083, 1.988], [10.8, 9.003, 5.456], [4.232, 4.308, 4.701], [9.341, 1.125, 3.223], [1.69, 7.496, 1.906], [7.52, 8.38, 6.791], [8.279, 10.145, 9.938], [5.316, 6.827, 6.154]], "Hf": [[5.23, 0.863, 4.843], [2.052, 7.376, 9.779]], "In": [[1.501, 4.189, 2.506], [3.93, 9.974, 2.901], [8.609, 0.754, 6.65], [7.769, 6.65, 9.337], [2.346, 3.427, 10.045], [6.589, 3.521, 10.552], [2.646, 10.515, 10.726], [0.459, 10.647, 8.343], [2.515, 7.151, 4.866], [4.121, 9.133, 8.035], [10.037, 6.565, 3.43], [1.223, 0.906, 4.495], [4.465, 5.864, 10.591], [5.699, 0.948, 9.002], [7.498, 9.205, 3.967], [10.476, 6.251, 7.321], [10.197, 5.109, 10.572], [6.568, 3.503, 6.664], [10.087, 3.248, 8.047], [4.127, 2.367, 1.642], [6.306, 5.851, 3.055], [10.33, 1.62, 0.125]], "O": [[6.747, 1.485, 5.975], [2.92, 8.175, 3.012], [0.224, 3.363, 9.964], [3.635, 4.001, 3.076], [9.77, 1.244, 8.363], [5.345, 6.888, 1.3], [8.684, 3.142, 6.467], [0.815, 7.604, 6.144], [1.139, 0.82, 10.009], [10.68, 1.073, 2.12], [10.821, 7.812, 1.911], [8.756, 7.601, 7.723], [0.779, 4.428, 7.407], [5.504, 1.513, 2.993], [6.565, 2.737, 8.575], [5.215, 5.26, 6.993], [8.758, 3.307, 0.333], [5.495, 9.824, 4.346], [0.977, 2.957, 4.127], [3.346, 2.801, 8.289], [6.928, 7.284, 5.433], [3.187, 0.435, 1.578], [1.543, 1.137, 6.718], [3.259, 0.498, 4.402], [5.785, 1.633, 0.171], [8.848, 6.567, 0.212], [4.364, 10.459, 9.598], [1.057, 9.723, 4.406], [6.27, 5.404, 9.699], [4.686, 6.28, 4.43], [0.167, 6.796, 9.395], [4.335, 3.828, 0.058], [7.374, 10.571, 8.499], [8.414, 0.512, 0.217], [4.409, 0.365, 7.047], [6.02, 4.124, 4.656], [8.686, 2.787, 3.241], [1.357, 6.193, 3.328], [9.919, 0.88, 4.857], [10.337, 4.752, 1.864], [9.44, 8.284, 4.557], [7.678, 9.865, 5.95], [5.625, 9.775, 1.518], [7.297, 8.652, 10.497], [4.036, 7.652, 9.582], [9.121, 5.052, 8.622], [6.815, 4.351, 1.64], [4.119, 2.66, 5.714], [7.422, 7.776, 2.493], [1.861, 8.686, 0.474], [9.911, 9.519, 9.786], [10.275, 5.429, 5.272], [2.712, 5.405, 9.238], [2.029, 2.842, 1.087], [10.209, 9.932, 6.807], [2.81, 5.029, 5.625], [8.341, 5.322, 3.405], [6.027, 7.978, 7.669], [8.003, 0.039, 2.935], [1.995, 9.187, 8.688], [3.829, 7.824, 6.366], [2.154, 6.21, 0.731]], "Zn": [[9.009, 4.011, 4.828], [3.274, 4.771, 7.537], [10.109, 8.066, 0.123], [0.947, 4.171, 5.542], [6.685, 0.618, 1.55]]}}, "run_times": ["melt and quench on the learned potential PET-MAD-S 1.6 (with VASP's single points, to correct its pressure), 6 runs (99 to 101 atoms): 2,632 to 6,649 s each on 16 vCPUs (AMD EPYC).", "r²SCAN+rVV10 relaxation in VASP, 6 runs (99 to 101 atoms): 1,302 to 7,431 s each on 16 vCPUs (AMD EPYC, Intel Xeon).", "r²SCAN response to a field in VASP, 4 runs (99 to 101 atoms): 2,714 to 5,339 s each on 16 vCPUs (AMD EPYC).", "r²SCAN+rVV10 force constants in VASP, 4 runs (99 to 101 atoms): 1,429 to 2,501 s each on 16 vCPUs (AMD EPYC, Intel Xeon).", "r²SCAN+rVV10 elastic constants in VASP, 6 runs (99 to 101 atoms): 2,895 to 5,117 s each on 16 vCPUs (AMD EPYC, Intel Xeon).", "HSE06 levels in VASP, 4 runs (99 to 101 atoms): 366 to 567 s each on 16 vCPUs (AMD EPYC).", "r²SCAN optical spectrum in VASP, 4 runs (99 to 101 atoms): 1,583 to 2,703 s each on 16 vCPUs (AMD EPYC, Intel Xeon)."]}